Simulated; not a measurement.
{"formula": "Ca5(PO4)3Cl", "space_group": "P6_3/m", "property": "band gap", "method": {"name": "HSE06, without phonons or spin–orbit coupling, but for the values that name the coupling", "program": "dft"}, "values": {"band_gap_eV": 7.17, "gap_type": "indirect", "valence_top_at": "M", "conduction_bottom_at": "Γ", "least_direct_gap_eV": 7.32, "least_direct_gap_at": "Γ", "band_gap_with_spin_orbit_eV": 7.17}, "structure": {"cell": {"a": 9.709, "c": 6.674}, "sites": [["Ca", "4f", "1/3", "2/3", 0.0046], ["Ca", "6h", 0.2627, 0.0167, 0.25], ["P", "6h", 0.4121, 0.3792, 0.25], ["O", "6h", 0.1458, 0.6472, 0.25], ["O", "6h", 0.5344, 0.131, 0.25], ["O", "12i", 0.0855, 0.3554, 0.5644], ["Cl", "2b", 0, 0, 0]], "relaxed_in": "r²SCAN", "starting_structure": "a calculated one from the Materials Project"}, "ground_state": {"method": "r²SCAN", "program": "dft", "energy_above_hull_meV_per_atom": 0, "band_gap_eV": 6.18, "magnetic_order": "none"}, "notes_on_the_results": {"notes": ["Spin–orbit coupling doesn't change the gap in r²SCAN on this structure, and so is taken not to change HSE06's."], "on_the_method": {"known_error": "In our tests on 19 crystals other than halides to which it gave over 6 eV, HSE06 missed the measured gap, mostly an edge of absorption, by 0.65 eV on average, and was usually too narrow."}}, "run_times": {"this_property": ["HSE06 single point with band energies (42 atoms, 12 k-points, bands at 4 k-points): 46 s on 16 vCPUs (AMD EPYC).", "r²SCAN+SOC single point with band energies (42 atoms, 36 k-points, with a search for the band edges over many further k-points): 39 s on 16 vCPUs (AMD EPYC).", "Together these used 23 vCPU-minutes.", "Of these, the runs added for a study of the band edges with spin–orbit coupling (methods run: r²SCAN+SOC) used 10 vCPU-minutes.", "A calculation may also rest on runs that weren't added for it."]}}